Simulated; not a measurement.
{"material": "amorphous SiO₂/largely crystalline HfO₂ with an oxide layer of 50% La and 50% Lu, at 3.6×10¹⁴ cations/cm²", "family": "thinner and thicker dipole layers between amorphous silica and largely crystalline hafnia", "design": {"dopant": "Lu", "codopant": "La", "share": 50, "cations": 4}, "added_cations_1e14_per_cm2": {"La": 1.81, "Lu": 1.81}, "method": "Learned potentials made this structure. NEP89 quenched the two films, and PET-MAD relaxed them, and then, with every mass set to 25 u, melted the middle of the stack at 5000 K, held it at 3200 K for 4.5 ps, cooled it to 1400 K in 9 ps and then to 100 K, and relaxed it. r²SCAN at 500 eV (PAW, Γ point, dipole correction) then relaxed it for up to 12 steps, towards 0.12 eV/Å. Atoms tagged 0 stayed where the potentials put them, and those tagged 2 moved as one body. The undoped stacks' and crystalline oxides' values were calculated beforehand in the DFT code, with the same PAW files. A threshold shift is the vacuum step of a blank, which is the same stack with a layer of HfO₂, less this stack's. The blank's layer has as many cations as this one. What HSE06 adds to the blank is taken from a blank with eight. No cell was tested for whether bonds still join the silica to the hafnia.", "check_against_measurements": "At this dose the method failed its check. With La, Al and Y, mean shifts from the blank were 0.165 V off, where predicting no shift gives 0.166, though the three came out in the measured order. From the stack with no layer, which wasn't the check's zero, they were 0.05 V off. The measured values were interpolated or scaled from other doses, and the other elements and quantities are unchecked at this one. Measured with La alone, in other stacks: −55 mV for each 10¹⁴/cm² (Suarez-Segovia et al., IEEE Electron Device Letters), and −0.35 V from a cap of unknown dose (Sato et al., VLSI Symposium 2008). No measured shift was compared for Lu.", "limits": "There is no silicon channel, gate metal or fixed charge, and the layer was put at the interface by hand. The potentials have no explicit long-range electrostatics. PET-MAD's energies favour large dipoles more than r²SCAN's do, so it probably exaggerates differences between layers. The slab's free faces can set its gap. The melt's height is fixed by an assumed volume for each oxide, which the added thickness mostly repeats.", "note": "This is one small glass. Its step scatters from glass to glass by 0.6 to 1.2 V, depending on the layer, so only the mean of many is a prediction. A state's shares are as the DFT code divides it among the atoms, and another division would give other shares.", "zero_of_the_shifts": "The blank only adds HfO₂ to HfO₂, which should shift nothing, yet its vacuum step lies 0.21 ± 0.05 V from that of the stack with no layer, for an unknown cause. So the zero of these shifts is unsure by about that much, and those from the blank were mostly more negative than the measured ones.", "threshold_shift_of_all_cells_V": {"mean": -0.319, "standard_error": 0.07, "cells": 128, "mean_from_the_stack_with_no_layer": -0.106}, "r2SCAN": {"vacuum_step_hafnia_less_silica_eV": 0.4, "slab_gap_eV": 3.353, "highest_filled_state_shares": {"O": 0.94, "Si": 0.0, "Hf": 0.05, "La": 0.0, "Lu": 0.01}, "lowest_empty_state_shares": {"O": 0.69, "Si": 0.31, "Hf": 0.0, "La": 0.0, "Lu": 0.0}, "threshold_shift_V": -2.32, "largest_force_left_eV_per_angstrom": 0.061, "dopants": {"La": {"effective_coordination_number": 5.91, "oxygen_bond_angstrom": 2.518, "share_of_its_oxygens_on_Si": 0.17, "share_of_its_oxygens_on_Hf": 1.0}, "Lu": {"effective_coordination_number": 4.13, "oxygen_bond_angstrom": 2.125, "share_of_its_oxygens_on_Si": 0.38, "share_of_its_oxygens_on_Hf": 0.88}}, "Si_O_Si_bridges": 44, "oxygens_on_one_Si": 8, "O_O_bonds": 0}, "structure_from_the_learned_potentials": {"cell_angstrom": [10.5, 10.5, 28.0], "elements": "O O O O O O O O Si O Si O O O Si O Si O O Si O Si O O Si Si Si O O O Si O O O Si O Si O O O Si O O O O O O O O Si Si Si Si O Si O O O O Si O O Si O Si O Si O O O Si Si Hf O O Hf Hf O O O O Hf O O O O O Hf O Hf O O O O Hf O O Hf O Hf O Hf O O O O O O Hf O O O O Hf Hf Hf O Hf O O Hf O O O Hf O Hf O O O Hf Hf O O Hf O Hf O O O Hf O Hf O O O La Lu Lu O La O O O", "tags": "0010101011011011001010000001111001010101011010001010001011110011101010112121222212122121111211212112121222112222121121221121221221221121111212111111111111", "positions_angstrom": [[5.346, 7.885, 5.579], [6.791, 5.822, 5.98], [8.136, 0.388, 12.083], [0.037, 2.566, 6.795], [7.3, 4.796, 10.024], [3.437, 4.273, 8.214], [6.275, 5.969, 12.055], [1.665, 0.792, 5.827], [3.662, 8.931, 11.276], [7.609, 2.015, 10.427], [1.586, 2.216, 6.589], [1.398, 7.618, 14.762], [0.279, 3.969, 15.391], [2.336, 8.826, 7.326], [8.34, 1.445, 9.183], [1.421, 3.25, 9.804], [7.77, 0.373, 6.428], [4.191, 5.452, 5.956], [8.826, 5.459, 12.168], [1.474, 7.513, 7.802], [7.309, 3.438, 12.426], [8.383, 5.905, 6.249], [7.542, 0.557, 8.024], [5.347, 9.317, 7.776], [9.937, 8.491, 6.039], [5.214, 8.133, 8.89], [2.143, 9.734, 5.965], [0.446, 1.268, 15.241], [4.73, 8.079, 12.147], [3.9, 8.521, 9.729], [0.457, 2.118, 10.512], [5.153, 6.782, 7.975], [8.458, 3.424, 8.115], [1.586, 1.15, 11.184], [2.932, 2.97, 9.029], [3.888, 10.494, 11.474], [5.375, 6.476, 6.378], [7.363, 8.358, 12.368], [8.534, 5.994, 7.875], [2.143, 8.473, 11.653], [9.028, 3.075, 6.617], [6.302, 10.305, 13.906], [9.86, 5.0, 9.844], [8.937, 9.77, 6.129], [10.089, 7.516, 10.896], [9.098, 7.178, 5.503], [3.725, 9.862, 5.524], [1.899, 6.135, 7.022], [9.95, 1.35, 9.348], [8.52, 4.809, 8.985], [6.184, 7.556, 11.652], [2.922, 4.879, 6.783], [5.168, 9.394, 6.147], [10.449, 7.977, 7.494], [0.834, 2.619, 16.096], [0.84, 8.941, 5.26], [6.339, 7.845, 10.035], [9.851, 2.526, 11.653], [8.736, 9.483, 14.277], [10.036, 5.883, 11.21], [6.382, 10.398, 5.714], [2.355, 1.893, 7.976], [7.598, 9.77, 13.128], [3.829, 2.315, 10.192], [8.336, 2.041, 12.224], [8.192, 1.866, 5.92], [3.191, 1.465, 11.494], [2.261, 3.598, 5.992], [1.686, 7.223, 9.36], [8.988, 4.465, 5.765], [1.236, 7.387, 10.898], [7.379, 4.855, 11.654], [3.962, 2.507, 22.314], [9.254, 0.375, 18.738], [2.673, 4.26, 22.684], [8.463, 7.982, 15.961], [1.297, 4.259, 21.215], [0.175, 9.51, 20.918], [7.954, 6.002, 20.724], [7.949, 9.504, 20.723], [3.472, 2.165, 12.887], [3.959, 9.507, 22.315], [3.994, 1.134, 18.517], [5.428, 6.008, 20.917], [5.113, 7.757, 22.736], [6.769, 7.665, 19.149], [2.701, 9.508, 20.732], [5.598, 2.515, 17.918], [9.319, 6.433, 15.062], [0.249, 9.581, 18.301], [0.156, 6.26, 17.546], [7.919, 7.756, 22.676], [7.804, 6.035, 17.111], [6.508, 7.93, 15.64], [1.296, 7.76, 21.216], [2.13, 9.472, 17.278], [2.668, 0.758, 22.686], [3.518, 9.558, 18.684], [1.126, 7.919, 19.186], [3.965, 6.007, 22.312], [6.765, 1.038, 19.046], [6.548, 4.259, 21.21], [8.527, 1.975, 13.945], [10.36, 7.76, 22.74], [5.115, 4.258, 22.737], [2.671, 7.76, 22.688], [0.375, 2.434, 17.656], [8.342, 2.314, 16.75], [9.208, 9.507, 22.307], [2.705, 6.011, 20.731], [0.177, 2.51, 20.918], [5.424, 9.51, 20.92], [9.366, 4.291, 18.963], [9.209, 2.508, 22.308], [8.858, 2.422, 18.713], [8.968, 0.727, 15.501], [5.111, 0.759, 22.739], [5.588, 9.814, 15.742], [7.918, 0.76, 22.672], [10.358, 0.758, 22.736], [0.802, 6.0, 15.656], [4.059, 3.73, 18.285], [7.92, 4.261, 22.685], [5.338, 9.477, 17.783], [6.541, 0.759, 21.207], [7.951, 2.516, 20.724], [7.363, 9.586, 18.581], [0.18, 6.01, 20.923], [10.362, 4.257, 22.738], [10.174, 9.572, 16.315], [1.294, 0.759, 21.214], [9.209, 6.006, 22.31], [2.463, 2.531, 16.296], [7.606, 10.062, 16.585], [6.543, 7.759, 21.206], [5.545, 1.367, 16.164], [2.078, 6.185, 18.514], [1.496, 0.593, 19.158], [3.724, 7.463, 18.61], [2.703, 2.505, 20.732], [8.869, 6.155, 18.726], [5.425, 2.51, 20.919], [2.431, 2.499, 18.55], [1.621, 4.305, 19.167], [1.127, 5.887, 11.634], [6.654, 3.986, 19.005], [7.971, 4.233, 15.317], [1.627, 9.568, 15.249], [3.938, 1.868, 14.903], [2.57, 5.765, 16.667], [5.442, 5.896, 17.772], [5.971, 4.009, 16.319], [3.68, 10.273, 15.046], [8.998, 8.273, 18.101]]}, "structure_after_r2SCAN": {"cell_angstrom": [10.5, 10.5, 28.0], "elements": "O O O O O O O O Si O Si O O O Si O Si O O Si O Si O O Si Si Si O O O Si O O O Si O Si O O O Si O O O O O O O O Si Si Si Si O Si O O O O Si O O Si O Si O Si O O O Si Si Hf O O Hf Hf O O O O Hf O O O O O Hf O Hf O O O O Hf O O Hf O Hf O Hf O O O O O O Hf O O O O Hf Hf Hf O Hf O O Hf O O O Hf O Hf O O O Hf Hf O O Hf O Hf O O O Hf O Hf O O O La Lu Lu O La O O O", "tags": "0010101011011011001010000001111001010101011010001010001011110011101010112121222212122121111211212112121222112222121121221121221221221121111212111111111111", "positions_angstrom": [[5.346, 7.885, 5.579], [6.791, 5.822, 5.98], [8.333, 0.408, 11.861], [0.037, 2.566, 6.795], [7.284, 4.829, 9.995], [3.437, 4.273, 8.214], [6.281, 6.011, 12.034], [1.665, 0.792, 5.827], [3.68, 8.943, 11.27], [7.584, 2.08, 10.365], [1.586, 2.216, 6.589], [1.678, 7.75, 14.494], [0.513, 4.1, 15.122], [2.336, 8.826, 7.326], [8.346, 1.433, 9.182], [1.434, 3.286, 9.767], [7.77, 0.373, 6.428], [4.191, 5.452, 5.956], [8.81, 5.464, 12.143], [1.474, 7.513, 7.802], [7.291, 3.449, 12.361], [8.383, 5.905, 6.249], [7.542, 0.557, 8.024], [5.347, 9.317, 7.776], [9.937, 8.491, 6.039], [5.214, 8.133, 8.89], [2.143, 9.734, 5.965], [0.648, 1.403, 14.98], [4.784, 8.132, 12.128], [3.903, 8.529, 9.719], [0.465, 2.152, 10.46], [5.153, 6.782, 7.975], [8.458, 3.424, 8.115], [1.582, 1.17, 11.121], [2.932, 2.97, 9.029], [3.862, 10.509, 11.47], [5.375, 6.476, 6.378], [7.474, 8.382, 12.24], [8.534, 5.994, 7.875], [2.164, 8.472, 11.633], [9.028, 3.075, 6.617], [6.473, 10.402, 13.653], [9.861, 5.013, 9.832], [8.937, 9.77, 6.129], [10.099, 7.522, 10.876], [9.098, 7.178, 5.503], [3.725, 9.862, 5.524], [1.899, 6.135, 7.022], [9.956, 1.349, 9.314], [8.52, 4.809, 8.985], [6.232, 7.599, 11.628], [2.922, 4.879, 6.783], [5.168, 9.394, 6.147], [10.449, 7.977, 7.494], [1.066, 2.745, 15.825], [0.84, 8.941, 5.26], [6.355, 7.856, 10.002], [9.857, 2.655, 11.532], [8.93, 9.561, 14.054], [10.033, 5.894, 11.204], [6.382, 10.398, 5.714], [2.355, 1.893, 7.976], [7.777, 9.821, 12.937], [3.853, 2.289, 10.136], [8.371, 2.076, 12.103], [8.192, 1.866, 5.92], [3.188, 1.482, 11.44], [2.261, 3.598, 5.992], [1.692, 7.219, 9.354], [8.988, 4.465, 5.765], [1.242, 7.387, 10.9], [7.355, 4.877, 11.626], [4.213, 2.638, 22.04], [9.497, 0.505, 18.428], [2.924, 4.391, 22.41], [8.674, 8.075, 15.716], [1.548, 4.389, 20.94], [0.426, 9.64, 20.643], [8.206, 6.133, 20.449], [8.2, 9.634, 20.449], [3.47, 2.276, 12.767], [4.21, 9.638, 22.04], [4.235, 1.268, 18.243], [5.679, 6.138, 20.642], [5.364, 7.888, 22.461], [7.013, 7.774, 18.867], [2.952, 9.638, 20.457], [5.843, 2.634, 17.677], [9.577, 6.568, 14.785], [0.486, 9.696, 18.03], [0.395, 6.405, 17.266], [8.17, 7.886, 22.401], [8.049, 6.16, 16.833], [6.706, 8.027, 15.398], [1.547, 7.89, 20.942], [2.356, 9.598, 16.996], [2.919, 0.888, 22.412], [3.73, 9.69, 18.424], [1.37, 8.054, 18.913], [4.216, 6.138, 22.038], [7.009, 1.162, 18.784], [6.799, 4.389, 20.935], [8.626, 1.999, 13.769], [10.61, 7.89, 22.465], [5.366, 4.388, 22.462], [2.922, 7.891, 22.413], [0.617, 2.559, 17.386], [8.563, 2.436, 16.519], [9.458, 9.638, 22.033], [2.956, 6.142, 20.456], [0.428, 2.64, 20.644], [5.674, 9.64, 20.645], [9.616, 4.431, 18.674], [9.46, 2.639, 22.033], [9.107, 2.556, 18.47], [9.183, 0.819, 15.33], [5.362, 0.889, 22.464], [5.783, 9.925, 15.512], [8.169, 0.89, 22.398], [10.609, 0.889, 22.462], [1.054, 6.135, 15.382], [4.302, 3.86, 18.007], [8.172, 4.391, 22.41], [5.558, 9.589, 17.538], [6.792, 0.89, 20.932], [8.202, 2.647, 20.45], [7.588, 9.703, 18.327], [0.431, 6.141, 20.649], [10.613, 4.387, 22.464], [10.404, 9.678, 16.042], [1.545, 0.889, 20.94], [9.46, 6.137, 22.036], [2.694, 2.682, 16.031], [7.822, 10.134, 16.338], [6.794, 7.89, 20.932], [5.83, 1.454, 15.941], [2.296, 6.307, 18.238], [1.75, 0.705, 18.877], [3.938, 7.591, 18.319], [2.954, 2.636, 20.458], [9.099, 6.286, 18.465], [5.676, 2.64, 20.644], [2.672, 2.637, 18.279], [1.857, 4.431, 18.892], [1.123, 5.887, 11.631], [6.91, 4.111, 18.718], [8.219, 4.358, 15.114], [1.859, 9.721, 14.975], [4.233, 2.071, 14.717], [2.804, 5.868, 16.397], [5.648, 6.04, 17.464], [6.168, 4.108, 16.013], [3.904, 10.459, 14.823], [9.243, 8.395, 17.852]]}, "run_times": ["melt and quench of 2 cells with the learned potential PET-MAD, 64 runs (154 atoms): 2,233 to 4,545 s each on 4 vCPUs (AMD EPYC, Intel Xeon).", "r²SCAN relaxation, 128 runs (154 atoms): 103 to 852 s each on 16 vCPUs (AMD EPYC, Intel Xeon).", "HSE06 single point, 4 runs (154 atoms): 422 to 694 s each on 16 vCPUs (AMD EPYC)."]}